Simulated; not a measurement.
{"film": "silicon-rich hydrogenated amorphous silicon nitride (SiN:H) with 13% H", "guest": "Zr", "charge": "0", "method": "Plane-wave PAW DFT in our DFT code, at Γ, in fixed periodic cells with one added atom of the guest. Many starts were proposed by a learned potential, and r²SCAN found every structure here, with a cutoff of 330 eV, coarse grids and a held total spin. Energies are single points at those structures, with a free spin and the program's search for lower electronic states, in r²SCAN, r²SCAN+rVV10 and PBEsol at 570 eV, and in HSE06 and DD-PBE0 at 510 eV. (The cutoffs are smooth, and the program's warnings quote their upper ends, 10% higher.) Another method may prefer another site, spin or path than r²SCAN's. DD-PBE0 is PBE0 with 1/ε∞ of exact exchange, here 0.25. A full shell with a wide gap was tested for a magnetic state only in r²SCAN. There is no spin–orbit coupling, and no thermal or zero-point term. A cell's highest filled and lowest empty Kohn–Sham levels are given where they lie at the guest, shifted for its images, which can put them outside the gap.", "cells": "The film is modelled by 5 periodic cells, with no surface, which were chosen from 12 for a low energy and a wide gap. Each was built from chosen groups, with no dangling bond, by Wooten, Winer and Weaire's bond switching on our own rough springs, at a chosen 2.6 g/cm³, so its chemistry is assumed, and a deposited film has more defects. The learned potential PET-MAD-S 1.6 then relaxed each, with or without a brief anneal, and kept whichever of 50 or more local disturbances lowered it, and r²SCAN+rVV10 relaxed it to zero stress. This record uses 2 of them.", "check_against_measurements": "This film and charge haven't been checked. In the method's main check, which it missed, singly charged ions' barriers in SiO₂ and As₂Se₃ were about a quarter too low. Six looser comparisons were from 56% too low to 31% too high, and four disputed or doubtful measurements were missed by factors of 2 to 9.", "known_errors": "Cells' barriers scatter by a median 21% of their mean. A missed chain leaves a barrier too high, and a missed site too low. Searched twice as hard from another seed, 11 barriers under 2.8 eV moved by a mean of 7% (37% at worst). Higher ones are usually too high: 11 moved by a mean of 12% (39% at worst), mostly downwards. The RPA, at r²SCAN's structures, differed from 113 full shells' barriers by a mean of 4%, and VASP's r²SCAN from 14 barriers by 1%. In cells four times as large, 9 barriers at charge +1 moved by a mean of 1.4%, and 3 other saddles weren't found again. Real films have rarer and deeper traps, and other defects, than a few small cells do.", "film_alone": {"atoms_in_a_cell": {"Si": 52, "N": 56, "H": 16}, "density_g_per_cm3": 2.63, "r²SCAN_permittivity_at_Γ_as_a_median_of_three_cells": {"static": 7.06, "optical": 4.07}, "gap_at_Γ_eV": {"r²SCAN": 2.62, "r²SCAN+rVV10": 2.59, "PBEsol": 2.21, "HSE06": 3.29, "DD-PBE0": 4.03}, "flaws_summed_over_these_cells": {"Si with 3 bonds": 2}}, "definitions": "A cell's barrier is the highest top on the lowest chain of hops found that takes the guest from its lowest site to a site at least 10 Å away, and counts from the lowest site. The search, in r²SCAN, pulled the guest from the low sites in many directions, ran elastic bands between some of them, converged the saddles that mattered, and relaxed to both sides of each. The other methods were run only at the first site and r²SCAN's one or two highest tops, so they can miss their own highest. It's that atom's own barrier, with no field and no other defect. The charge is the whole cell's, and the barrier has no correction for its images. The film's strain energy is that of its atoms as they stand, with the guest taken away, over the untouched film. Its lasting change compares the last site with the first, each emptied and relaxed. Two of the film's atoms count as bonded up to 0.33 Å over their covalent radii's sum, unless both are Si, Ge, B or P and they share two or more N, O or C neighbours. A bond is listed as broken or made only if their distance also changes by over 0.5 Å, and a metal's contacts with metals, Si or Ge aren't listed.", "this_charge's_mean_energy_over_the_stablest_at_mid-gap_eV": {"r²SCAN": 0.0, "HSE06": 0.0}, "mean_barrier_eV": {"r²SCAN": 4.28, "r²SCAN+rVV10": 4.27, "PBEsol": 4.03, "HSE06": 4.36, "DD-PBE0": 4.37}, "methods_spread_percent_of_r²SCAN's": 8, "methods_agree_on_the_cells'_order": true, "rates": {"about": "log₁₀ of the rate a second of such a move, from each method's mean barrier, with an assumed prefactor of 10¹³ a second, no field, and the film and the charge unchanged. An error of 0.2 eV is 1.5 powers of ten at 400 °C.", "100 °C": {"r²SCAN": -44.8, "r²SCAN+rVV10": -44.7, "PBEsol": -41.4, "HSE06": -45.9, "DD-PBE0": -46.0, "r²SCAN's_slowest_and_fastest_cells": [-45.7, -43.9]}, "400 °C": {"r²SCAN": -19.0, "r²SCAN+rVV10": -19.0, "PBEsol": -17.2, "HSE06": -19.6, "DD-PBE0": -19.7, "r²SCAN's_slowest_and_fastest_cells": [-19.5, -18.6]}}, "by_cell": {"cell 1": {"search": "7 paths that a learned potential proposed, 267 pulls (106 of them drawing together atoms of the film that had lost a bond) and 16 bands met 182 sites and 33 converged saddles, in 14,297 force calls, of which the last 7,289 gained little or nothing.", "barrier_eV": {"r²SCAN": 4.21, "r²SCAN+rVV10": 4.19, "PBEsol": 3.95, "HSE06": 4.26, "DD-PBE0": 4.27}, "r²SCAN": {"lowest_site": {"film's_bonds_changed": {"broken": {"Si–H": 1, "Si–Si": 1, "Si–N": 2}, "made": {"Si–Si": 1, "Si–H": 1}}, "neighbours_Å": "N 2.07, N 2.08, N 2.30, Si 2.67, Si 2.74, N 2.79, N 2.88", "cell's_moment_μB": 0, "film's_strain_energy_eV": 8.05, "atoms_within_3.6_Å_of_the_guest_xyz": "N -1.05 -1.09 1.42; N 1.62 -0.99 -0.85; N -0.38 1.47 -1.73; Si 0.76 2.47 -0.67; Si -1.52 -1.37 -1.82; N 1.64 -1.27 1.87; N -2.82 0.54 0.16; H -1.33 1.85 -1.76; Si 0.10 -2.16 2.00; Si -2.63 -1.18 0.79; Si 2.57 -1.66 0.44; Si -0.06 0.69 -3.26; Si 2.18 -0.96 -2.48; N -0.83 -0.86 -3.32"}, "highest_top": {"distance_from_the_lowest_site_Å": 6.1, "film's_bonds_changed_since_then": {"broken": {"Si–Si": 2, "Si–N": 1, "Si–H": 1}, "made": {"Si–H": 1, "Si–Si": 1, "Si–N": 2}}, "neighbours_Å": "H 1.95, N 2.31, N 2.47, N 2.50, Si 2.53, Si 2.64, N 2.71", "cell's_moment_μB": 0.0, "guest's_Hirshfeld_moment_μB": 0.23, "highest_filled_level": {"over_the_film's_valence_edge_eV": 1.21, "share_on_the_guest": 0.45}, "lowest_empty_level": {"over_the_film's_valence_edge_eV": 2.04, "share_on_the_guest": 0.35}, "film's_strain_energy_eV": 5.99, "atoms_within_3.6_Å_of_the_guest_xyz": "H 1.00 -1.58 -0.55; N -2.03 -0.75 0.81; Si 2.20 -0.50 -0.68; N -0.54 1.39 1.97; N 0.25 -1.48 2.00; Si 1.12 1.97 1.12; Si -2.14 0.98 1.21; N -2.14 1.58 -0.52; Si -1.40 -1.84 2.02; Si -2.86 -1.37 -0.66; Si -2.84 0.54 -1.80; N 3.30 -1.06 0.55; N -0.09 3.11 -1.70"}, "hops": [{"top_eV": 3.69, "neighbours_at_the_top_Å": "H 2.07, Si 2.25, N 2.27, N 2.33, N 2.38, Si 3.15", "next_site_eV": 2.08, "neighbours_there_Å": "H 1.91, N 2.00, N 2.43, Si 2.68, N 2.85", "guest_moves_Å": 2.3, "film's_largest_move_Å": 2.9, "lesser_sites_passed": 1}, {"top_eV": 3.56, "top_is": "the highest point of a pull or a band, as no saddle converged", "neighbours_at_the_top_Å": "H 2.06, N 2.24, H 2.41, N 2.50, Si 2.66, N 2.93", "next_site_eV": 2.43, "neighbours_there_Å": "N 2.10, N 2.18, H 2.21, N 2.45, Si 2.68, N 2.72", "guest_moves_Å": 2.3, "film's_largest_move_Å": 1.9, "lesser_sites_passed": 2}, {"top_eV": 3.38, "neighbours_at_the_top_Å": "N 2.08, H 2.17, H 2.19, N 2.54, N 2.71", "next_site_eV": 1.65, "neighbours_there_Å": "N 2.01, H 2.12, N 2.13, N 2.39, Si 2.57", "guest_moves_Å": 2.7, "film's_largest_move_Å": 2.2}, {"top_eV": 3.16, "neighbours_at_the_top_Å": "N 2.04, H 2.15, Si 2.43, N 2.67, N 2.75, N 2.78", "next_site_eV": 1.46, "neighbours_there_Å": "N 2.10, H 2.39, N 2.40, Si 2.48, N 2.52, N 2.67", "guest_moves_Å": 2.0, "film's_largest_move_Å": 2.1}, {"top_eV": 4.21, "neighbours_at_the_top_Å": "H 1.95, N 2.31, N 2.47, N 2.50, Si 2.53, Si 2.64, N 2.71", "next_site_eV": 2.33, "neighbours_there_Å": "H 1.97, N 2.13, N 2.31, N 2.40, N 2.50, Si 2.58", "guest_moves_Å": 3.0, "film's_largest_move_Å": 2.4, "lesser_sites_passed": 4}, {"top_eV": 4.09, "neighbours_at_the_top_Å": "H 1.86, N 2.28, N 2.33, N 2.44, N 2.61, N 2.66", "next_site_eV": 2.46, "neighbours_there_Å": "H 1.84, H 2.00, H 2.47, N 2.52, N 2.55, Si 2.70, Si 2.85", "guest_moves_Å": 5.5, "film's_largest_move_Å": 3.3, "lesser_sites_passed": 8}], "film's_bonds_changed_at_the_end": {"broken": {"Si–Si": 1, "Si–H": 3}, "made": {"Si–H": 2, "Si–Si": 1, "Si–N": 2}}, "lasting_change_in_the_film_eV": -4.26}}, "cell 2": {"search": "6 paths that a learned potential proposed, 308 pulls (97 of them drawing together atoms of the film that had lost a bond) and 10 bands met 137 sites and 35 converged saddles, in 13,381 force calls, of which the last 7,175 gained little or nothing.", "barrier_eV": {"r²SCAN": 4.35, "r²SCAN+rVV10": 4.35, "PBEsol": 4.11, "HSE06": 4.47, "DD-PBE0": 4.48}, "r²SCAN": {"lowest_site": {"film's_bonds_changed": {"broken": {"Si–N": 4}, "made": {"Si–Si": 1, "Si–N": 3, "Si–H": 1}}, "neighbours_Å": "N 2.09, N 2.17, N 2.18, N 2.69, Si 2.74, Si 2.82, N 2.92", "cell's_moment_μB": 0, "lowest_empty_level": {"over_the_film's_valence_edge_eV": 2.2, "share_on_the_guest": 0.3}, "film's_strain_energy_eV": 8.4, "atoms_within_3.6_Å_of_the_guest_xyz": "N -0.23 -1.67 -1.24; N -1.73 0.90 -0.94; N 2.07 0.25 0.63; N 1.34 1.98 -1.23; Si -2.09 -0.98 1.48; Si 0.58 -2.12 1.76; N -0.36 2.76 0.89; H -2.55 1.22 1.22; Si 2.56 1.73 -0.01; Si 1.00 -2.79 -0.86; Si -3.07 -0.05 -0.39; Si 3.03 -1.13 0.67; Si 0.08 3.21 -0.82; H 1.85 -1.24 -2.55; Si -1.92 1.69 -2.40; N 2.59 -2.43 -0.37"}, "highest_top": {"distance_from_the_lowest_site_Å": 2.5, "film's_bonds_changed_since_then": {"broken": {"Si–Si": 1, "Si–N": 3, "Si–H": 1}, "made": {"Si–N": 3}}, "neighbours_Å": "H 1.88, N 2.28, N 2.34, Si 2.55, N 2.56, N 2.58, Si 2.58, Si 2.62, Si 2.83", "cell's_moment_μB": 0, "highest_filled_level": {"over_the_film's_valence_edge_eV": 1.21, "share_on_the_guest": 0.28}, "lowest_empty_level": {"over_the_film's_valence_edge_eV": 2.18, "share_on_the_guest": 0.26}, "film's_strain_energy_eV": 5.83, "atoms_within_3.6_Å_of_the_guest_xyz": "H 1.18 -1.38 0.48; N -1.39 -0.58 1.72; N 2.20 -0.31 0.62; N 1.34 1.76 -0.77; Si -1.35 1.04 -1.90; N 1.54 -0.81 -1.87; N -0.60 -2.22 -1.18; Si 2.38 0.46 -0.89; Si -2.58 0.17 0.41; Si -0.01 -1.23 -2.56; Si 1.93 0.63 2.00; Si -0.55 0.52 2.82; N -1.34 -0.23 -3.06; N -3.16 -1.32 -0.36"}, "hops": [{"top_eV": 3.45, "neighbours_at_the_top_Å": "N 2.10, N 2.27, N 2.34, Si 2.45, H 2.52, N 2.76, Si 2.79", "next_site_eV": 1.75, "neighbours_there_Å": "N 2.15, N 2.55, Si 2.63, N 2.65, Si 2.74, N 2.79, Si 2.84, Si 2.96, Si 3.12", "guest_moves_Å": 2.2, "film's_largest_move_Å": 2.9, "lesser_sites_passed": 2}, {"top_eV": 4.35, "neighbours_at_the_top_Å": "H 1.88, N 2.28, N 2.34, Si 2.55, N 2.56, N 2.58, Si 2.58, Si 2.62, Si 2.83", "next_site_eV": 0.56, "neighbours_there_Å": "H 1.86, H 1.97, H 1.99, N 2.02, N 2.08, N 2.59", "guest_moves_Å": 5.1, "film's_largest_move_Å": 3.0, "lesser_sites_passed": 5}, {"top_eV": 3.95, "neighbours_at_the_top_Å": "H 1.83, H 2.04, N 2.08, H 2.10, N 2.35, H 2.41", "next_site_eV": 2.02, "neighbours_there_Å": "H 1.82, H 1.95, H 1.95, N 2.17, N 2.50, N 2.71, Si 2.93", "guest_moves_Å": 1.8, "film's_largest_move_Å": 2.4, "lesser_sites_passed": 2}, {"top_eV": 4.09, "neighbours_at_the_top_Å": "H 1.83, H 1.85, H 2.12, N 2.35, Si 2.69, N 2.77, N 2.82", "next_site_eV": 2.4, "neighbours_there_Å": "H 1.85, H 2.26, N 2.27, N 2.38, N 2.51, Si 2.59, N 2.67", "guest_moves_Å": 0.7, "film's_largest_move_Å": 2.7, "lesser_sites_passed": 1}, {"top_eV": 4.32, "neighbours_at_the_top_Å": "H 1.82, H 1.84, H 2.00, H 2.02, H 2.26, N 2.49, Si 2.67, N 2.70", "next_site_eV": 1.58, "neighbours_there_Å": "H 1.84, H 2.08, H 2.16, H 2.21, N 2.26, Si 2.49, N 2.54", "guest_moves_Å": 3.2, "film's_largest_move_Å": 2.3, "lesser_sites_passed": 9}, {"top_eV": 3.48, "neighbours_at_the_top_Å": "H 1.94, N 2.20, N 2.29, N 2.31, Si 2.44", "next_site_eV": 2.13, "neighbours_there_Å": "N 2.02, H 2.02, N 2.15, N 2.26, Si 2.58", "guest_moves_Å": 1.5, "film's_largest_move_Å": 2.1, "lesser_sites_passed": 1}], "film's_bonds_changed_at_the_end": {"broken": {"Si–Si": 1, "Si–N": 7, "Si–H": 1}, "made": {"Si–N": 6, "Si–Si": 1, "Si–H": 1}}, "lasting_change_in_the_film_eV": 0.22}}}, "doubts": ["Some of these results are doubtful; see the notes after them."], "notes_on_the_results": {"doubts": ["At the lowest site in cell 2, the guest binds to or undoes a flaw of the cell's own (Si with 3 bonds), which may hold some of the charge, and may be rarer in a real film."]}, "run_times": ["further relaxations at one charge, in r²SCAN at the searches' cutoff, in our DFT code, 2 runs (125 atoms): 98 to 103 s each on one H100.", "a stretch of the search for hops, in r²SCAN at the searches' cutoff, in our DFT code, 4 runs (125 atoms): 365 to 928 s each on one H100.", "searches for saddles and their ends with a learned potential, and not DFT, 4 runs (125 atoms): 536 to 817 s each on one shared H100.", "saddles from proposed paths, in r²SCAN at the searches' cutoff, in our DFT code, 2 runs (125 atoms): 196 to 331 s each on one H100.", "single points in r²SCAN, with the search for lower states, in our DFT code, 8 runs (124 to 125 atoms): 120 to 919 s each on 8 vCPUs (AMD EPYC 9755).", "single points in r²SCAN, then r²SCAN+rVV10, then PBEsol, with the search for lower states, in our DFT code, 6 runs (125 atoms): 284 to 432 s each on 8 vCPUs (AMD EPYC 9755).", "single points in HSE06, then DD-PBE0, with the search for lower states, in our DFT code, 6 runs (125 atoms): 26 to 45 s each on one H100.", "relaxations of the film with the guest taken out, in r²SCAN at the searches' cutoff, in our DFT code, 2 runs (124 atoms): 375 to 425 s each on 4 vCPUs (AMD EPYC 9755)."]}